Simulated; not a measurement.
{"formula": "Y3RhZn", "space_group": "Fmmm", "property": "relaxed structure and formation energy", "method": {"name": "r²SCAN", "program": "dft", "known_error": "On alloys and other crystals with few anions or none in our tests, it missed measured formation enthalpies by 0.05 eV per atom and volumes by 1.5% on average. Its competing phases and elements may have used any of our builds. Put on one zero, their energies agreed within 0.13 meV per atom in nine of ten, but about one magnetic run in fifty ended in another state."}, "notes": ["A learned potential took the relaxation's first steps, and DFT finished it. No distortion of lower symmetry was looked for, except any that an order of spins or orbitals brings, so the crystal may be unstable against one.", "The hull is built from a list of measured and predicted phases of these elements, in the same method. Most of those were relaxed by a learned potential and then loosely by DFT, which in a few left the potential's cell as it was.", "In our tests the cohesive energies of 22 transition metals missed by 0.4 eV per atom on average, and a compound carries its elements' errors in proportion.", "The states at the Fermi level are averaged over about 0.1 eV.", "A label such as Y1 counts that element's sites, in the structure's order.", "The formation energy is relative to hcp Y (ferromagnetic in r²SCAN, unlike the real metal; the moments lower that metal by about 40 meV per Y atom), fcc Rh and hcp Zn.", "Our list of phases has no other structure of this formula, so none was compared."], "structure": {"cell": {"a": 6.306, "b": 9.328, "c": 16.154}, "sites": [["Y", "8i", 0, 0, 0.1971], ["Y", "16m", 0, 0.1858, 0.3981], ["Rh", "8f", 0.25, 0.25, 0.25], ["Zn", "8g", 0.1918, 0, 0]], "relaxed_in": "r²SCAN", "before_relaxation": {"source": "a calculated one from the Alexandria database", "space_group": "Fmmm", "cell": {"a": 6.306, "b": 9.438, "c": 16.23}, "sites": [["Y", "8i", 0, 0, 0.1958], ["Y", "16m", 0, 0.1832, 0.3968], ["Rh", "8f", 0.25, 0.25, 0.25], ["Zn", "8g", 0.1952, 0, 0]]}}, "values": {"formation_energy_eV_per_atom": -0.508, "energy_above_hull_meV_per_atom": 46, "cohesive_energy_eV_per_atom": 4.36, "band_gap_eV": 0.0, "states_at_fermi_level_per_eV_per_atom": 0.51, "unenhanced_sommerfeld_coefficient_mJ_per_K2_per_mol_of_atoms": 1.2, "density_g_per_cm3": 6.08, "volume_Å3_per_atom": 23.76, "magnetic_order": "none", "dimensions_of_bonding": 3, "is_polar": false, "nearest_neighbours_Å": {"Zn–Zn": 2.42, "Y–Rh": 2.93}, "neighbours": {"Y1": "4 Rh at 2.94 Å, 6 Y (2 at 3.31, 2 at 3.59 and 2 at 3.68 Å) and 2 Zn at 3.41 Å", "Y2": "2 Rh at 2.93 Å, 4 Zn (2 at 3.08 and 2 at 3.57 Å) and 6 Y at 3.29 to 3.68 Å", "Rh": "8 Y (4 at 2.93 and 4 at 2.94 Å) and 2 Rh at 3.15 Å", "Zn": "1 Zn at 2.42 Å and 10 Y (4 at 3.08, 2 at 3.41 and 4 at 3.57 Å)"}, "lowest_mixture_of_other_formulas": [{"formula": "Y6RhZn5", "space_group": "Cmmm", "share_of_atoms": 0.48, "formation_energy_eV_per_atom": -0.479, "structure_is_from": "Alexandria"}, {"formula": "Y5Rh2", "space_group": "C2/c", "share_of_atoms": 0.392, "formation_energy_eV_per_atom": -0.586, "structure_is_by_analogy": true}, {"formula": "Y5Rh3", "space_group": "P4/ncc", "share_of_atoms": 0.128, "formation_energy_eV_per_atom": -0.737, "structure_is_by_analogy": true}], "energy_above_that_mixture_meV_per_atom": 46}, "notes_on_the_results": {"notes": ["No lower state came from starting with parallel spins."]}, "run_times": {"relaxation_and_ground_state": ["The learned potential PET-MAD, first guess at the structure, which DFT may not use (10 atoms): 10 s on 4 vCPUs (AMD EPYC).", "r²SCAN single point, 5 runs (10 atoms): from 9 s (189 k-points, light settings) to 33 s (48 k-points, spin-polarised) on 4 vCPUs (AMD EPYC), summing to 1.8 min.", "r²SCAN relaxation (10 atoms, 189 k-points, 6 steps): 14 s on 16 vCPUs (AMD EPYC).", "r²SCAN single point with band energies (10 atoms, 245 k-points, bands at 183 k-points): 11 s on 16 vCPUs (AMD EPYC).", "Together these used 14 vCPU-minutes."]}}